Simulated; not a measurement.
{"formula": "Y2Mo3Si4", "space_group": "P2_1/c", "property": "core-level shift in X-ray photoemission", "of": {"line": "Mo 3d", "reference": "molybdenum, in space group 229"}, "method": {"name": "r²SCAN without spin–orbit coupling, with a core electron lifted to the Fermi level on one atom in a supercell of 72 atoms, and the valence electrons relaxed (ΔSCF). Our own script subtracts the reference crystal's result", "program": "VASP 6.6.1", "known_error": "In our tests on 43 lines of metals it missed the measured shifts by 0.3 eV on average, and Pd's and Pt's in intermetallics were about 0.6 too high."}, "notes": ["The sites of Mo are numbered as the structure lists them, and a value without a site is the mean over its atoms.", "A positive shift is a higher binding energy than the reference's. The initial-state part is from the level's depth in the ground state, and the screening part is positive where the hole is screened less well than in the reference. Satellites, vibrations and surfaces are left out.", "The level's depth is from the crystal's own cell, and the screening part from two runs of the supercell with the same settings, with the hole and without. There the hole's atom is a species of its own, and the others may have softer PAW files.", "The reference was calculated at its measured structure.", "The remaining notes are on the crystal's structure and ground state.", "A real form can lie above another if it is made at high pressure or temperature. DFT can also misrank two forms, as r²SCAN puts rutile above anatase, and hcp Co above bcc."], "caution": "The crystal's structure or ground state is in some doubt; see the notes after the results.", "values": {"binding_energy_from_the_fermi_level_eV": 227.51, "binding_energy_shift_eV": -0.39, "initial_state_part_eV": -0.2, "screening_part_eV": -0.19, "binding_energy_from_the_fermi_level_by_site_eV": {"Mo1": 227.48, "Mo2": 227.53}, "binding_energy_shift_by_site_eV": {"Mo1": -0.42, "Mo2": -0.37}, "initial_state_part_by_site_eV": {"Mo1": -0.19, "Mo2": -0.2}, "screening_part_by_site_eV": {"Mo1": -0.23, "Mo2": -0.17}, "counted_from": "the Fermi level", "reference_counted_from": "the Fermi level"}, "structure": {"cell": {"a": 6.848, "b": 6.913, "c": 6.737, "beta": 108.86}, "sites": [["Y", "4e", 0.3088, 0.17, 0.4374], ["Mo", "2a", 0, 0, 0], ["Mo", "4e", 0.2497, 0.6624, 0.2513], ["Si", "4e", 0.0056, 0.6313, 0.8727], ["Si", "4e", 0.4094, 0.5454, 0.6307]], "relaxed_in": "r²SCAN", "starting_structure": "a calculated one from the Materials Project"}, "ground_state": {"method": "r²SCAN", "program": "our DFT code", "energy_above_hull_meV_per_atom": 7, "magnetic_order": "none"}, "notes_on_the_results": {"notes": ["The remaining notes are on the crystal's structure and ground state.", "The crystal lies 7 meV per atom above another structure of this formula, one built by analogy with a form of Lu₂Mo₃Si₄, in space group Pnma."]}, "run_times": {"this_property": ["VASP, r²SCAN ground state with its core levels, 2 runs: 26 s (1 atom, 24×24×24 k-mesh) and 11 min (18 atoms, 336 k-points) on 16 vCPUs (AMD EPYC).", "VASP, r²SCAN ΔSCF core-level binding energy from a ground state and a core-hole run, 3 runs: from 4.3 min (27 atoms, 4×4×4 k-mesh) to 52 min (72 atoms, 24 k-points) on 16 vCPUs (AMD EPYC), summing to 93 min.", "Together these used 28 vCPU-hours.", "Its runs, timed or not, include those on its reference."]}}